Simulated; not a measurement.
{"formula": "Y4Se7S", "space_group": "P1", "property": "piezoelectric response", "method": {"name": "r²SCAN, from the Berry phases and stresses of strained cells, the Born charges and the vibrations at Γ, at 0 K", "program": "dft", "known_error": "In our tests of r²SCAN on three crystals like wurtzite, d₃₃ was 2 to 20% from the measured one, and a soft crystal's coefficients, or those whose electrons' and atoms' parts largely cancel, can be much further off."}, "caution": "Some of these results are doubtful; see the notes after them.", "values": {"largest_longitudinal_e_C_per_m2": null, "largest_longitudinal_d_pC_per_N": null, "largest_shear_d_pC_per_N": null, "size_of_hydrostatic_d_pC_per_N": null, "largest_longitudinal_g_mV_m_per_N": null, "largest_thickness_coupling_k2_percent": null, "largest_shear_thickness_coupling_k2_percent": null, "largest_clamped_film_e31f_C_per_m2": null, "largest_harvesting_figure_GPa": null, "e_C_per_m2": null, "d_pC_per_N": null}, "structure": {"cell": {"a": 4.058, "b": 8.234, "c": 8.212, "alpha": 90.2, "beta": 90.03, "gamma": 89.95}, "sites": [["Y", "1a", 0, 0, 0], ["Y", "1a", 0.048, 0.4998, 0.0102], ["Y", "1a", 0.4837, 0.7602, 0.56], ["Y", "1a", 0.5585, 0.2475, 0.5589], ["Se", "1a", 0.0297, 0.5008, 0.6534], ["Se", "1a", 0.0865, 0.2452, 0.2865], ["Se", "1a", 0.4632, 0.0058, 0.2798], ["Se", "1a", 0.5132, 0.753, 0.9127], ["Se", "1a", 0.5291, 0.2503, 0.9126], ["Se", "1a", 0.578, 0.5081, 0.282], ["Se", "1a", 0.9532, 0.7476, 0.2858], ["S", "1a", 0.0103, 0.0001, 0.6514]], "relaxed_in": "r²SCAN", "starting_structure": "a guess, made by putting other elements into another crystal's structure, and relaxing or resizing it with learned potentials"}, "ground_state": {"method": "r²SCAN", "program": "dft", "energy_above_hull_meV_per_atom": 34, "magnetic_order": "none"}, "notes_on_the_results": {"notes": ["Those differ slightly, which adds to the error of any difference between the runs, and can by itself fail a check.", "No reliable coefficients were found. A strained cell's Berry phase couldn't be found, as happens where a gap nearly closes.", "The remaining notes are on the crystal's structure and ground state.", "In r²SCAN, a gap as narrow as this crystal's is often half the real one, or less."]}, "run_times": {"this_property": ["r²SCAN DFPT Γ-point phonons, permittivity and Born charges with their ground state (12 atoms, 80 k-points, 336-point k-mesh for the density and further k-points of its own for the field's response): 19 min on 16 vCPUs (Intel Xeon).", "r²SCAN single point with Berry-phase polarisation, 3 runs (12 atoms, 128 k-points): 19 to 24 s each on 16 vCPUs (Intel Xeon), summing to 62 s.", "r²SCAN single point with Berry-phase polarisation (12 atoms, 128 k-points): 74 s on 16 vCPUs (Intel Xeon).", "r²SCAN single point with Berry-phase polarisation, stopped by an error, 2 runs (12 atoms, 128 k-points): 29 to 49 s each on 16 vCPUs (Intel Xeon).", "Together these used 6.0 vCPU-hours."]}}